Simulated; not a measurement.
{"formula": "Zr2TiRh5", "space_group": "Pbam", "property": "optical response and colour of a metal", "method": {"name": "r²SCAN", "program": "dft", "known_error": "In our tests on 21 metals, its reflectance near 633 nm missed the measured one by 4 percentage points in the median, but by 19 to 28 in copper, TiN and AuAl₂, and in an earlier test by 38 in VN."}, "notes": ["The spectrum is that of independent particles, without local fields or spin–orbit coupling. The free electrons' damping isn't calculated, but taken as 0.1 eV. The transitions between bands are smeared by 0.1 eV, and their lifetimes, which would smooth peaks and dips, are left out.", "A reflectance is a flat surface's at normal incidence, and the colour is that of its mirror reflection in daylight. They and ε are means over polarisations. The film is free-standing and has that mean ε, and the sunlight is AM1.5G. The sphere is far smaller than the wavelength, and a value for a range is a mean over photon energy. The dip is the lowest clear local minimum from 390 to 750 nm, and its place is only rough.", "The lowest plasmon is taken as the first energy at which ε₁ rises through zero with an ε₂ under 2, or under 5 if that zero is sharp. The strongest peak of energy loss can lie far higher. Over 8 eV ε₁ often grazes zero, so the plasmon can be many eV wide, and another zero could have counted. Its energy hasn't been tested against measurement."], "values": {"unscreened_plasma_energy_of_free_electrons_eV": 3.09, "least_unscreened_plasma_energy_over_polarisations_eV": 2.9, "polarisation_of_plasmon_and_onset": "along a", "lowest_plasmon_eV": 10.07, "interband_onset_eV": null, "reflectance_percent": {"450 nm": 50, "550 nm": 53, "633 nm": 53, "650 nm": 53}, "permittivity_at_633_nm": {"ε1": 6.6, "ε2": 24}, "dip_in_reflectance": {"wavelength_nm": 480, "reflectance_percent": 50}, "interband_ε2": {"0.5 eV": 53, "0.75 eV": 56, "1 eV": 41, "1.25 eV": 34, "1.5 eV": 28, "2 eV": 24, "3 eV": 22, "5 eV": 15}, "colour_CIELAB": {"L*": 77, "a*": 0, "b*": 2, "C*": 2}, "sunlight_absorbed_by_an_opaque_piece_percent": 43, "daylight_through_a_10_nm_film_percent": 19, "width_of_hyperbolic_range_eV": 0.0, "absorption_of_a_small_sphere_in_water_um2_per_um3": {"400 to 700 nm": 9.7, "700 to 1350 nm": 4.2}, "mean_interband_ε2_from_800_to_2500_nm": 42}, "structure": {"cell": {"a": 5.554, "b": 10.811, "c": 4.175}, "sites": [["Zr", "4g", 0.1621, 0.3557, 0], ["Ti", "2b", 0, 0, 0.5], ["Rh", "2d", 0, 0.5, 0.5], ["Rh", "4g", 0.1789, 0.1034, 0], ["Rh", "4h", 0.0905, 0.7607, 0.5]], "relaxed_in": "r²SCAN", "starting_structure": "a guess, made by putting other elements into another crystal's structure, and relaxing or resizing it with learned potentials"}, "ground_state": {"method": "r²SCAN", "program": "dft", "energy_above_hull_meV_per_atom": 0, "magnetic_order": "none"}, "notes_on_the_results": {"notes": ["The free electrons' plasma energy is 3.09 eV (3.3 along a, 2.9 along b and 3.1 along c). The plasmon is given for light polarised along a, where the crystal conducts best. That polarisation's ε₁ first rises through zero at 0.49 eV, but with an ε₂ of 53 that is too damped to count as a plasmon. The lowest zero that is sharp, or has little loss, is the plasmon at 10.07 eV.", "For light polarised along a, the ε₂ of the transitions between bands is already over 1 at 0.3 eV, the lowest energy that is looked at, so no onset is given. A clear window, in which it stays under 1 just above the plasmon, is looked for only where the plasmon lies under 5 eV.", "At 633 nm, depending on the polarisation, it reflects 55% along a, 51% along b and 53% along c, a contrast of 3 points by the unrounded values.", "The absorption of a small sphere of it in water has no strong, clear peak between 0.5 and 5 eV, but rises to 32 μm² per μm³ by 5 eV. The sphere's plasmon needs ε₁ near −3.5 and a small ε₂.", "From 0.87 eV to 1.49 eV, ε₁ is negative for one polarisation and positive for another, and that is the widest of several such stretches. But to count as hyperbolic it has to be larger in size than ε₂ in both, and no such range is 0.05 eV wide. Within that stretch it comes nearest at 1.04 eV, where ε is 8.9 + 37i along a, −5.6 + 48i along b and 7.7 + 36i along c."]}, "run_times": {"this_property": ["r²SCAN single point with independent-particle optics (16 atoms, 240 k-points, 120-point k-mesh for the optics, 278 bands, k·p interpolation between the k-points): 4.7 min on 4 vCPUs (AMD EPYC)."]}}